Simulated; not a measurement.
{"formula": "Ti(N3)Cl3", "space_group": "P-1", "property": "electric field gradients and quadrupole couplings", "method": {"name": "r²SCAN+rVV10", "program": "dft", "known_error": "In our tests on 74 crystals, 83 quadrupole couplings of various elements lay typically 10% from the measured ones, and within 25% four times in five, though small ones can be far off."}, "notes": ["The gradients are for atoms at rest. Vzz is the tensor's principal value of largest size. A coupling is the size of eQVzz/h, for the isotope's tabulated quadrupole moment Q (Stone, IAEA, INDC(NDS)-0833, 2021). A site's number counts its element's sites in the structure's order.", "The remaining notes are on the crystal's structure and ground state.", "r²SCAN makes azides too stable beside N₂. So an azide can seem stable though the real one would release energy by giving off N₂.", "The gap in r²SCAN+rVV10 is typically 20 to 30% too narrow, by our tests."], "caution": "Some of these results are doubtful; see the notes after them.", "values": {"sites": {"Ti": {"Vzz_1e21_V_per_m2": 2.74, "asymmetry": 0.82, "isotope": "49Ti", "quadrupole_coupling_size_MHz": 16.4, "highest_NQR_line_MHz": 3.25}, "N1": {"Vzz_1e21_V_per_m2": 8.5, "asymmetry": 0.12, "isotope": "14N", "quadrupole_coupling_size_MHz": 4.2, "highest_NQR_line_MHz": 3.27}, "N2": {"Vzz_1e21_V_per_m2": 0.33, "asymmetry": 0.79, "isotope": "14N", "quadrupole_coupling_size_MHz": 0.165, "highest_NQR_line_MHz": 0.156}, "N3": {"Vzz_1e21_V_per_m2": 3.06, "asymmetry": 0.84, "isotope": "14N", "quadrupole_coupling_size_MHz": 1.51, "highest_NQR_line_MHz": 1.45}, "Cl1": {"Vzz_1e21_V_per_m2": 6.23, "asymmetry": 0.24, "Vzz_axis": "towards a neighbouring Ti", "isotope": "35Cl", "quadrupole_coupling_size_MHz": 12.3, "highest_NQR_line_MHz": 6.21}, "Cl2": {"Vzz_1e21_V_per_m2": 5.79, "asymmetry": 0.63, "Vzz_axis": "towards a neighbouring Ti", "isotope": "35Cl", "quadrupole_coupling_size_MHz": 11.4, "highest_NQR_line_MHz": 6.08}, "Cl3": {"Vzz_1e21_V_per_m2": -6.78, "asymmetry": 0.9, "Vzz_axis": "at 86° to its shortest bond (to Ti)", "isotope": "35Cl", "quadrupole_coupling_size_MHz": 13.4, "highest_NQR_line_MHz": 7.56}}}, "structure": {"cell": {"a": 5.783, "b": 6.569, "c": 7.461, "alpha": 87.66, "beta": 82.78, "gamma": 79.11}, "sites": [["Ti", "2i", 0.2184, 0.4309, 0.1362], ["N", "2i", 0.1102, 0.3852, 0.8783], ["N", "2i", 0.2136, 0.2529, 0.7697], ["N", "2i", 0.3107, 0.1323, 0.6702], ["Cl", "2i", 0.1189, 0.1445, 0.2554], ["Cl", "2i", 0.2617, 0.583, 0.3857], ["Cl", "2i", 0.3922, 0.7351, 0.9621]], "relaxed_in": "r²SCAN+rVV10", "starting_structure": "a measured one from the Crystallography Open Database"}, "ground_state": {"method": "r²SCAN+rVV10", "program": "dft", "energy_above_hull_meV_per_atom": 268, "magnetic_order": "none"}, "notes_on_the_results": {"notes": ["By Löwdin's projections, Cl1's p orbital along the axis of Vzz holds 1.68 electrons, and the two across it 1.81 each on average; Cl2's p orbital along the axis of Vzz holds 1.70 electrons, and the two across it 1.82 each on average; Cl3's p orbital along the axis of Vzz holds 1.88 electrons, and the two across it 1.77 each on average. These counts move charge from anions to cations, so they compare only between sites with like neighbours, and to about 0.03 electron. In our tests an imbalance of under 0.2 electron followed the gradient poorly.", "Where the asymmetry is near 1, Vzz's sign and axis say little."]}, "run_times": {"this_property": ["r²SCAN+rVV10 single point with electric field gradients (14 atoms, 160 k-points): 12 s on 16 vCPUs (AMD EPYC).", "r²SCAN+rVV10 single point (14 atoms, 160 k-points): 16 s on 16 vCPUs (AMD EPYC).", "Together these used 7.5 vCPU-minutes."]}}